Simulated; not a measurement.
{"material": "amorphous Ni₅₇Fe₃₃B₁₀", "nominal_atomic_percent": {"B": 10.0, "Fe": 33.0, "Ni": 57.0}, "how_its_cells_were_made": "The learned potential PET-OMat-S 1.0 cooled 6 melts of about 100 atoms (starting temperature 2600 to 2800 K) at 74 to 210 K/ps, with its pressure corrected to DFT's, to 45% of their starting temperature, and then to 300 K in a few ps. VASP, in r²SCAN at one k-point, with collinear spin from a ferromagnetic start, then relaxed each glass's atoms and volume at 0 K. So fast a quench leaves more disorder than a real glass has, and the composition may really crystallise or unmix.", "cell": "Number 2 of 6. One cell's values scatter about the glass's.", "atoms_in_the_cell": {"B": 10, "Fe": 33, "Ni": 57}, "structure": {"method": "A learned potential's quench, relaxed in r²SCAN by VASP.", "cubic_cell_side_angstrom": 10.225, "positions_angstrom": {"B": [[3.36, 4.47, 5.39], [3.15, 6.88, 8.66], [7.25, 6.79, 9.79], [4.39, 7.57, 5.2], [3.65, 1.34, 5.6], [4.85, 1.07, 6.87], [8.29, 7.01, 6.44], [2.2, 9.71, 0.74], [1.92, 1.47, 3.21], [7.88, 1.82, 5.88]], "Fe": [[0.19, 8.95, 1.64], [4.95, 5.68, 6.15], [5.59, 4.05, 4.14], [6.76, 3.8, 1.84], [8.3, 1.84, 8.03], [5.94, 1.62, 4.76], [3.68, 5.41, 10.09], [6.97, 3.58, 6.6], [5.2, 9.43, 8.06], [9.86, 0.98, 3.26], [4.58, 0.66, 9.89], [4.25, 9.31, 1.59], [4.95, 3.11, 0.08], [8.83, 0.52, 0.74], [0.92, 1.51, 7.54], [5.29, 4.33, 8.32], [7.36, 8.17, 8.25], [7.46, 3.84, 9.4], [9.54, 7.15, 8.35], [8.07, 3.25, 4.28], [3.72, 5.67, 3.65], [0.78, 5.25, 6.76], [10.06, 4.87, 2.64], [9.41, 5.35, 4.89], [9.09, 2.87, 1.7], [1.29, 7.1, 3.42], [2.48, 3.2, 0.1], [5.25, 1.84, 2.35], [3.12, 4.97, 7.57], [9.17, 7.13, 2.69], [9.45, 9.98, 8.63], [6.52, 9.93, 1.28], [10.17, 9.19, 4.42]], "Ni": [[2.05, 0.73, 9.44], [9.5, 3.36, 6.54], [5.97, 9.23, 3.51], [3.13, 1.33, 1.52], [6.87, 7.41, 1.83], [4.49, 6.72, 1.68], [5.74, 6.81, 3.89], [9.45, 4.78, 8.63], [9.95, 2.21, 9.6], [8.69, 8.99, 6.5], [6.97, 1.91, 0.37], [5.99, 5.5, 0.31], [7.35, 5.79, 7.85], [5.69, 8.23, 10.15], [5.87, 1.98, 8.31], [0.82, 1.06, 1.24], [5.14, 6.71, 8.48], [7.47, 1.39, 2.74], [0.76, 9.5, 6.91], [1.61, 7.46, 7.58], [0.89, 8.63, 9.62], [8.37, 5.54, 0.75], [1.51, 5.9, 9.32], [7.84, 0.07, 4.67], [0.08, 7.31, 5.78], [3.67, 8.11, 3.48], [7.12, 0.0, 9.23], [3.43, 2.4, 8.27], [4.74, 9.64, 5.58], [1.62, 4.74, 4.24], [8.52, 8.3, 0.22], [2.01, 3.15, 6.17], [9.64, 1.01, 5.84], [0.25, 2.9, 4.4], [8.32, 9.29, 2.63], [0.21, 6.69, 0.81], [1.23, 3.61, 8.41], [3.03, 0.14, 7.22], [0.34, 4.24, 0.42], [3.79, 7.92, 7.02], [2.3, 8.76, 5.25], [2.56, 6.45, 5.56], [7.61, 5.45, 3.15], [4.13, 4.05, 2.03], [3.3, 2.82, 4.09], [1.74, 0.89, 5.09], [6.82, 0.32, 6.76], [4.57, 3.08, 6.26], [3.85, 0.48, 3.72], [7.97, 7.76, 4.54], [7.19, 5.59, 5.44], [3.31, 8.72, 9.41], [1.91, 9.7, 2.9], [6.23, 7.79, 6.23], [1.55, 3.16, 2.32], [2.37, 7.77, 1.29], [2.14, 5.41, 1.75]]}}, "density": {"method": "The volume that VASP's r²SCAN gave after the learned potential's quench.", "known_error": "Against 31 measured amorphous metals it was 3% high on average, and its root-mean-square error in a change was 9%.", "g_per_cm3": 8.23}}